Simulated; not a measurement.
{"formula": "BaGd2CuO5", "space_group": "Pnma", "property": "the electronic and static permittivities, Born charges and optical vibrations at Γ", "method": {"name": "the dielectric response, starting from the crystal as relaxed in PBEsol", "program": "our DFT code", "in_general": "Perturbation theory gives the electronic permittivity and, except in most magnets, the Born charges. Where it can't take the ground state's functional, another stands in. Harmonic vibrations give the ions' part. Against measurements, r²SCAN's electronic permittivity was typically 5% off (HSE06's 2%), at worst 31% high or 66% low, and the top frequency 3%. Across 120 crystals, r²SCAN's static permittivity was typically 4% off below 20, and 21% above. Our DFT code gives the electrons' response and force constants. A repeat uses VASP. Our own scripts take slopes where runs give only forces or Berry phases, impose symmetry and sum rules, find the modes, and apply Gonze and Lee's formulas."}, "values": {"electronic_permittivity": null, "static_permittivity": null, "refractive_index": null, "birefringence": null, "lowest_optical_vibration_at_Γ_in_cm⁻¹": null, "highest_vibration_at_Γ_without_the_longitudinal_shift_in_cm⁻¹": null, "highest_vibration_at_Γ_with_the_longitudinal_shift_in_cm⁻¹": null}, "structure": {"cell": {"a": 12.187, "b": 5.676, "c": 7.177}, "sites": [["Ba", "4c", 0.0944, 0.25, 0.0689], ["Gd", "4c", 0.2118, 0.25, 0.6136], ["Gd", "4c", 0.4255, 0.25, 0.896], ["Cu", "4c", 0.3395, 0.25, 0.284], ["O", "4c", 0.4011, 0.25, 0.5779], ["O", "8d", 0.0665, 0.5093, 0.6682], ["O", "8d", 0.2273, 0.0065, 0.3517]], "relaxed_in": "PBEsol", "starting_structure": "a calculated one from the Materials Project"}, "notes_on_the_results": {"notes": ["Permittivity: no result. This cell's response would need more memory than we allow."]}, "run_times": {"this_calculation": ["Our DFT code, PBEsol DFPT Γ-point phonons, permittivity and Born charges with their ground state, out of memory (72 atoms, 48 k-points, spin-polarised): 11 min on 16 vCPUs (Intel Xeon)."]}}